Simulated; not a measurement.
{"formula": "LaMn2Al2C", "space_group": "P4/mmm", "property": "magnetic ground state among collinear orders", "method": {"name": "r²SCAN", "program": "dft", "known_error": "On metals of V to Ni other than oxides and halides in our tests, it told rightly whether a magnet has a net moment or is an antiferromagnet in 82 of 96, made strong magnets' net moments 14% too large on average, and gave moments to 13 of 22 that have no magnetic order. Its competing phases and elements may have used any of our builds. Put on one zero, their energies agreed within 0.13 meV per atom in nine of ten, but about one magnetic run in fifty ended in another state."}, "notes": ["The moments are spins alone, and a site's is that within a sphere whose radius is about 0.4 of its atom's shortest bond.", "Plain r²SCAN's moments in the antiferromagnetic metals that we tested were about right where the measured ones are large, but 1 to 2 μB too high where those are about 2 μB or less. Plain r²SCAN also gives moments, small or large, to many metals that have no magnetic order."], "caution": "Some of these results are doubtful; see the notes after them.", "values": {"magnetic_order": "antiferromagnetic", "kind_of_order_is_decided_in_this_method": true, "net_moment_μB_per_formula_unit": 0.0, "site_moments_μB": {"Mn": [2.76, -2.76], "Al": [0.12, -0.12], "C": [0.28, -0.28]}, "list_of_orders": [{"order": "the ground state's order (spins opposed in none of the Mn–Mn pairs at 2.91 Å and 1/3 at 5.82 Å)", "energy_meV_per_magnetic_atom": -20}, {"order": "parallel spins", "energy_meV_per_magnetic_atom": 0}, {"order": "spins opposed in half of the Mn–Mn pairs at 2.91 Å and none at 5.82 Å", "energy_meV_per_magnetic_atom": 65}, {"order": "spins opposed in half of the Mn–Mn pairs at 2.91 Å and 1/3 at 5.82 Å", "energy_meV_per_magnetic_atom": 85}, {"order": "spins opposed in all of the Mn–Mn pairs at 2.91 Å and none at 5.82 Å", "energy_meV_per_magnetic_atom": 131}]}, "structure": {"cell": {"a": 4.114, "c": 5.818}, "sites": [["La", "1a", 0, 0, 0], ["Mn", "2e", 0, 0.5, 0.5], ["Al", "2h", 0.5, 0.5, 0.2294], ["C", "1b", 0, 0, 0.5]], "relaxed_in": "r²SCAN", "starting_structure": "a calculated one from the Alexandria database"}, "ground_state": {"method": "r²SCAN", "program": "dft", "energy_above_hull_meV_per_atom": 97}, "notes_on_the_results": {"notes": ["By their coarse meshes of k-points, the list's energies can be several meV off.", "Spins are parallel out to 4.11 Å, and opposed in 1/3 of the Mn–Mn pairs at 5.82 Å and in half at 6.50 Å. The spins form alternating (001) layers, 5.8 Å apart.", "This is the lowest state found from 22 collinear starts. The list's distances and energies, per Mn, are from rougher runs with fewer k-points, on one structure close to the final one. With the two compared states relaxed and with the full k-points, this state lies 18.0 meV per Mn below parallel spins. The list leaves out further states, from +143 up."]}}